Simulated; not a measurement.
{"formula": "ZnSe", "space_group": "R3m", "property": "lattice thermal conductivity", "of": {"temperature_K": 600}, "method": {"name": "the phonons' Boltzmann equation with three-phonon, four-phonon and isotope scattering, and wave-like tunnelling between branches, on forces from r²SCAN", "program": "The DFT code, phono3py 4.13 and FourPhonon 1.3, with our own scripts for the force constants", "known_error": "In our tests near 300 K, some in PBEsol, crystals that were too anharmonic for this method or had imaginary modes came out at 0.3 to 4 times the measured value."}, "notes": ["An element's sites are numbered in the order in which the structure lists them.", "Wavevectors q are in the reciprocal axes of the conventional cell.", "The remaining notes are on the crystal's structure and ground state.", "The gap in r²SCAN is typically 20 to 30% too narrow, by our tests."], "caution": "Some of these results are doubtful; see the notes after them.", "values": {"conductivity_W_per_m_K": null}, "structure": {"cell": {"a": 4.004, "c": 58.965}, "sites": [["Zn", "3a", 0, 0, 0], ["Zn", "3a", 0, 0, 0.1112], ["Zn", "3a", 0, 0, 0.2224], ["Zn", "3a", 0, 0, 0.3889], ["Zn", "3a", 0, 0, 0.6112], ["Zn", "3a", 0, 0, 0.8334], ["Se", "3a", 0, 0, 0.0416], ["Se", "3a", 0, 0, 0.1528], ["Se", "3a", 0, 0, 0.264], ["Se", "3a", 0, 0, 0.4306], ["Se", "3a", 0, 0, 0.6528], ["Se", "3a", 0, 0, 0.8751]], "relaxed_in": "r²SCAN", "starting_structure": "a calculated one from the Alexandria database"}, "ground_state": {"method": "r²SCAN", "program": "dft", "energy_above_hull_meV_per_atom": 0, "magnetic_order": "none"}, "notes_on_the_results": {"notes": ["The conductivity isn't settled, since in displacements as large as thermal motion's at 600 K the cubic forces are 30.5% of the harmonic ones, and we trust force constants of the lattice at rest only up to 30%. Its phonons' widths are on average 2.6% of their frequencies. The fitted force constants give no imaginary phonon.", "The solution itself came to 6.51 W/(m K), as a mean over directions. That and the figures below may be far off, and count as no values. In our tests, crystals that were too anharmonic mostly came out at 0.4 to 0.9 times their measured conductivities, but CuI at 4 times. The force constants were fitted to the forces in 118 randomly displaced supercells, with Born charges found by perturbation theory with r²SCAN.", "By direction, the solution came to 6.63 W/(m K) in the plane of a and b, and 6.29 along c.", "The heat capacity is 1.80 MJ/(m³ K). In displacements as large as classical thermal motion's, the cubic forces are 30% of the harmonic ones. The strongest bonds set that figure, which says little of a loosely held atom. Over all the modes, most of which carry little heat, the phonons' widths are on average 2.6% of their frequencies, and would be 1.3% without four-phonon scattering. Four-phonon collisions make 25% of the scattering of those that carry the heat.", "Half of the heat is carried by phonons below 41 cm⁻¹, and nine tenths below 104, in a spectrum that reaches 248. Half is carried by free paths of over 47 nm, in modes that hold 1.2% of the heat capacity. Half is carried by phonons that are faster than 2.3 km/s, and half by those that live longer than 25 ps. These medians follow whichever modes still carry the heat, so more scattering can raise them.", "By frequency, in steps of 20 cm⁻¹ from zero, the shares of the heat are 9, 40, 16, 14, 9, 6 and 2%, with 4% above 140. By branch, counted from the lowest at each wavevector, the first 6 carry 16, 16, 13, 6, 12 and 2%, and the other 30 together 34%.", "These are the 8 modes with the largest shares of the heat on this mesh of 675 wavevectors, each with its number of equivalent wavevectors, its frequency, speed and lifetime, and their joint share: branch 3 at q = (1/15, 0, 0), ×6, 29 cm⁻¹, 4.5 km/s, 93 ps, 7.3%; branch 5 at q = (1/15, 0, 1), ×6, 37 cm⁻¹, 4.0 km/s, 64 ps, 3.6%; branch 5 at q = (0, 1/15, 1), ×6, 38 cm⁻¹, 4.3 km/s, 50 ps, 3.2%; branch 2 at q = (1/15, 0, 0), ×6, 15 cm⁻¹, 2.3 km/s, 130 ps, 2.7%; branch 5 at q = (0, 0, 1), a wave that triples the cell, ×2, 28 cm⁻¹, 4.8 km/s, 84 ps, 2.7%; branch 1 at q = (1/15, 0, 0), ×6, 14 cm⁻¹, 2.2 km/s, 110 ps, 2.1%; branch 2 at q = (0, 1/15, 1), ×6, 23 cm⁻¹, 2.8 km/s, 72 ps, 2.0%; branch 2 at q = (1/15, 0, 1), ×6, 22 cm⁻¹, 2.6 km/s, 84 ps, 1.9%. The modes nearest Γ also stand for the longer waves that the mesh misses, so their shares, and those of the lowest frequencies, depend on the mesh. The four-phonon rates are sampled at random, so the lifetime and share of a mode that is scattered mostly that way can be far off.", "It would be 41% higher without four-phonon scattering, 2% higher with one isotope of each element, and 2% lower by relaxation times, which treat every collision as resisting the flow. Tunnelling between modes gives 4% of it, or 0.27 W/(m K), which is left out of the shares of the heat above. Our own correction for the longest sound waves, which phono3py's mesh samples poorly, gives 12% of the conductivity. In grains of 100 nm, whose walls scatter every phonon, it is 3.86 W/(m K), or 59% as much. That includes 0.26 W/(m K) of tunnelling, which was calculated again with the walls' scattering added to the modes' widths. Of the heat in those grains, tunnelling aside, half is carried below 63 cm⁻¹ and nine tenths below 121, and the lowest three branches carry 31%. With tunnelling, the conductivity within such a grain is 4.02 W/(m K) along a, 4.02 along b and 3.54 along c. Tunnelling isn't calculated again for the mean values without four-phonon scattering and with one isotope of each element, but is held at 0.27 W/(m K).", "By the fitted force constants, the lowest optical mode at Γ is 33 cm⁻¹, moving the atoms mostly perpendicular to c, with 53% of its kinetic energy on Se (17% on Se2 and 16% on Se5) and 47% on Zn (15% on Zn6 and 14% on Zn1); and the lowest mode of the waves that double the cell, at q = (0, 0, 3/2), is 18 cm⁻¹, moving the atoms mostly perpendicular to c, with 54% of its kinetic energy on Se (17% on Se2 and 16% on Se6) and 46% on Zn (15% on Zn6 and 13% on Zn3). Under 40 cm⁻¹ the fit can be off by tens of cm⁻¹, and can hide a weak instability. A mode can be low because its atoms are heavy, so these shares needn't show which atom is held most loosely.", "A separate calculation of its harmonic spectrum, by frozen waves, found no imaginary mode at its own wavevectors."]}, "run_times": {"this_property": ["Drawing of randomly displaced supercells: 2 s on 4 vCPUs (AMD EPYC).", "r²SCAN single point, 92 runs: from 10 s (48 atoms, 6 k-points) to 51 s (60 atoms, 24 k-points) on 16 vCPUs, summing to 23 min.", "r²SCAN single point, 30 runs: from 21 s to 35 s (both of those: 36 atoms, 9 k-points) on 4 vCPUs (AMD EPYC), summing to 16 min.", "r²SCAN DFPT permittivity and Born charges with their ground state (12 atoms, 64 k-points, 432-point k-mesh for the density and further k-points of its own for the field's response): 87 s on 16 vCPUs (AMD EPYC).", "phono3py and FourPhonon, phonon Boltzmann transport with three-phonon scattering and randomly sampled four-phonon processes, after a fit of force constants to given forces (12 atoms, 675 three-phonon q-points): 3.7 min on 16 vCPUs (AMD EPYC).", "Together these used 8.6 vCPU-hours."]}}